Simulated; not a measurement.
{"formula": "Na3VO4·3H2O", "space_group": "R3", "property": "band gap", "method": {"name": "HSE06, without phonons or spin–orbit coupling, but for the values that name the coupling", "program": "dft"}, "notes": ["HSE06's band edges were sought on its k-mesh, at points where the ground state's bands lie at or near their edges, and where its own levels pointed to a narrower gap. So a place that symmetry doesn't fix is usually taken from those bands, and is only rough.", "Coordinates of k are in the reciprocal axes of the conventional cell."], "values": {"band_gap_eV": 5.71, "gap_type": "indirect, but nearly direct", "valence_top_at": "zone-boundary point k = (0.5, 0.5, 0)", "conduction_bottom_at": "near k = (0, 1, 0.42)", "least_direct_gap_eV": 5.73, "least_direct_gap_at": "near k = (0, 1, 0.42)", "band_gap_with_spin_orbit_eV": 5.71}, "structure": {"cell": {"a": 8.438, "c": 7.711}, "sites": [["Na", "9b", 0.0188, 0.2317, 0], ["V", "3a", 0, 0, 0.5888], ["O", "3a", 0, 0, 0.8089], ["O", "9b", 0.0831, 0.2171, 0.5048], ["O", "9b", 0.1243, 0.6891, 0.8624], ["H", "9b", 0.0145, 0.6748, 0.1863], ["H", "9b", 0.0371, 0.8336, 0.3049]], "relaxed_in": "r²SCAN", "starting_structure": "a calculated one from the Materials Project"}, "ground_state": {"method": "r²SCAN", "program": "dft", "energy_above_hull_meV_per_atom": 0, "band_gap_eV": 4.43, "magnetic_order": "none"}, "notes_on_the_results": {"notes": ["Spin–orbit coupling doesn't change the gap in r²SCAN on this structure, and so is taken not to change HSE06's."], "on_the_method": {"known_error": "In our tests on 35 oxides of early transition metals to which it gave over 4 eV, HSE06's gap was always wider than the measured one, mostly an edge of absorption, by 1.0 eV on average."}}, "run_times": {"this_property": ["HSE06 single point with band energies (17 atoms, 54 k-points, bands at 4 k-points): 19 s on 16 vCPUs (AMD EPYC).", "r²SCAN+SOC single point with band energies (17 atoms, 4×4×4 k-mesh, with a search for the band edges over many further k-points): 8 s on 16 vCPUs (AMD EPYC).", "Together these used 7.2 vCPU-minutes.", "Of these, the runs added for a study of the band edges with spin–orbit coupling (methods run: r²SCAN+SOC) used 2.1 vCPU-minutes.", "A calculation may also rest on runs that weren't added for it."]}}